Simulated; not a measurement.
{"material": "amorphous In₅₆Ga₂₉Hf₁₅ oxide", "family": "amorphous oxide semiconductors", "design": {"base": "In", "second": "Ga", "second_percent": 29, "third": "Hf", "third_percent": 15, "fourth": null, "fourth_percent": 0}, "nominal_atomic_percent": {"Ga": 11.26, "Hf": 5.83, "In": 21.75, "O": 61.17}, "method": "One cell of this glass, which learned potentials quenched from the melt and DFT then relaxed. One cell's values scatter about the glass's. Springs kept the hot anions from pairing. So fast a quench leaves more disorder than a real glass has, and the composition may really crystallise or unmix. VASP then calculated the cells in r²SCAN+rVV10 at one k-point, without spin. A cell counts as relaxed if no force is over 0.15 eV/Å. A learned potential proposes how the ions follow a strain or a field, and directions in which it slides are pinned. That can leave one cell's modulus a fifth too high. The moduli are Voigt's averages, an upper bound. Neighbours are counted within 1.32 times the cation's usual distance to its three nearest anions, and their means are over the cations. The mean bond length averages each kind of bond's median. The formation energy is from the elements' crystals and molecules, whose runs had their own cutoff and k-meshes, with no correction. The electrons' responses are plain r²SCAN's. The spectrum is of independent electrons on a finer mesh, with the empty bands raised by HSE06's shift. Tauc's line is fitted where α is 30,000 to 200,000 per cm, and no gap is given where it ends well below the cells' lowest transitions. The index is at 633 nm, from ε∞ in a finite field, with that spectrum's dispersion.", "check_against_measurements": {"summary": "Against measurements on dense films and bulk glasses of oxides and oxynitrides, this method's mean error, and its root-mean-square error in a change, were: density 1% low and 5% (45 cases); Young's modulus 18% low and 21% (29 cases); index 1% high and 3% (34 cases); dielectric constant κ 3% low and 37% (76 cases); Tauc gap 13% low and 23% (31 cases, and 1 with no value). Over amorphous materials of all sorts, they were 1% high and 2% for 50 bond lengths, and 1% high and 13% for 53 coordination numbers. No formation energy or thermal conductivity was compared.", "properties": {"density": {"bar": "met", "least_change_taken_as_resolved": "12%"}, "Young's modulus": {"bar": "missed, with an error in a change of 21% (23% among films), against a bar of 11% and 64% for predicting no change", "least_change_taken_as_resolved": "26%"}, "refractive index": {"bar": "missed, with an error in a change of 4.1% among films, against a bar of 3.5% and 19% for predicting no change", "least_change_taken_as_resolved": "7%"}, "dielectric constant κ": {"bar": "missed, with an error in a change of 37% (45% among films), against a bar of 15% and 90% for predicting no change", "least_change_taken_as_resolved": "57%"}, "mean bond length": {"bar": "missed, with an error in a change of 2.7% among films, against a bar of 2% and 22% for predicting no change", "least_change_taken_as_resolved": "4%"}, "mean coordination number": {"bar": "missed, with an error in a change of 13% (15% among films), against a bar of 10% and 69% for predicting no change", "least_change_taken_as_resolved": "17%"}}}, "atoms_in_the_cell": {"Ga": 11, "Hf": 6, "In": 21, "O": 60}, "density_g_per_cm3": 6.86, "youngs_modulus_gpa": 103.582, "mean_coordination": 5.263, "mean_bond_length_angstrom": 2.076, "formation_energy_ev_per_atom": -2.192, "bulk_modulus_gpa": 91.152, "shear_modulus_gpa": 39.517, "failures": [], "structure_from_the_learned_potential": {"cubic_cell_side_angstrom": 10.822, "positions_angstrom": {"Ga": [[5.63, 8.285, 2.378], [8.613, 7.504, 1.762], [3.406, 4.058, 9.283], [6.235, 0.615, 1.906], [1.781, 0.35, 1.994], [0.769, 8.392, 5.889], [8.71, 10.151, 5.247], [6.057, 8.184, 5.599], [1.361, 0.208, 7.51], [7.033, 6.182, 10.134], [5.524, 3.646, 1.579]], "Hf": [[9.062, 4.164, 1.722], [9.65, 0.565, 2.245], [4.008, 2.059, 7.155], [4.456, 0.155, 4.5], [2.144, 4.754, 1.562], [1.201, 4.949, 6.72]], "In": [[8.148, 2.199, 10.427], [6.793, 9.184, 10.328], [7.477, 2.403, 4.466], [7.156, 5.701, 4.405], [9.995, 2.203, 7.011], [7.085, 0.382, 7.637], [1.44, 7.659, 9.201], [4.031, 6.858, 0.132], [4.143, 1.002, 10.313], [1.611, 2.366, 4.342], [4.16, 6.075, 7.238], [8.58, 7.992, 7.528], [3.308, 7.278, 4.136], [10.809, 5.72, 3.886], [6.828, 3.707, 7.481], [3.924, 9.503, 8.03], [9.676, 5.2, 9.358], [4.26, 4.234, 4.569], [0.766, 2.131, 10.206], [9.926, 9.956, 10.083], [1.06, 7.998, 1.677]], "O": [[1.817, 6.323, 2.951], [8.353, 9.934, 8.769], [0.742, 8.945, 10.58], [8.641, 1.131, 5.835], [0.035, 0.923, 8.597], [5.177, 9.062, 4.172], [7.615, 4.858, 8.998], [6.018, 3.859, 3.412], [0.441, 9.95, 2.159], [8.099, 2.128, 8.394], [10.077, 0.961, 0.256], [2.9, 0.739, 8.45], [5.555, 10.576, 9.178], [8.623, 6.002, 0.495], [0.454, 3.932, 5.091], [10.158, 7.072, 8.666], [7.479, 7.057, 5.972], [10.527, 4.034, 7.822], [7.056, 7.594, 8.921], [4.116, 0.004, 6.43], [0.902, 1.258, 6.068], [4.524, 5.532, 9.265], [7.775, 0.71, 0.966], [7.822, 4.019, 5.687], [7.14, 9.668, 6.193], [5.088, 1.869, 1.165], [3.141, 0.304, 3.147], [4.681, 7.996, 6.819], [1.574, 9.186, 7.486], [2.804, 3.667, 3.114], [4.967, 4.206, 6.681], [10.18, 7.375, 2.662], [7.202, 3.709, 0.779], [8.593, 8.946, 0.615], [0.261, 6.59, 5.825], [6.054, 7.251, 0.461], [3.892, 7.74, 2.119], [1.9, 6.489, 0.311], [2.856, 5.531, 5.532], [5.675, 9.811, 1.287], [2.138, 6.162, 8.038], [3.636, 2.193, 5.141], [8.821, 5.197, 3.361], [9.845, 3.507, 10.593], [6.133, 0.961, 3.718], [5.162, 6.334, 4.648], [4.216, 4.829, 1.108], [4.675, 2.667, 9.111], [2.257, 0.899, 0.326], [2.545, 3.512, 7.628], [9.903, 9.141, 6.204], [5.999, 1.848, 6.664], [2.037, 8.766, 4.679], [0.203, 4.419, 1.989], [8.814, 2.412, 2.797], [7.177, 7.448, 2.936], [0.569, 1.579, 2.761], [2.068, 3.714, 10.513], [3.439, 8.397, 9.648], [8.631, 10.276, 3.482]]}}, "structure_relaxed_by_dft": {"cubic_cell_side_angstrom": 10.804, "positions_angstrom": {"Ga": [[5.611, 8.258, 2.356], [8.623, 7.518, 1.794], [3.436, 4.051, 9.279], [6.222, 0.621, 1.905], [1.699, 0.381, 1.952], [0.761, 8.371, 5.874], [8.677, 10.104, 5.189], [6.03, 8.147, 5.551], [1.375, 0.197, 7.488], [7.008, 6.15, 10.156], [5.507, 3.654, 1.594]], "Hf": [[9.038, 4.155, 1.721], [9.568, 0.53, 2.187], [4.041, 2.05, 7.145], [4.39, 0.155, 4.476], [2.132, 4.734, 1.567], [1.232, 4.914, 6.723]], "In": [[8.116, 2.229, 10.372], [6.81, 9.196, 10.332], [7.436, 2.371, 4.478], [7.157, 5.668, 4.415], [10.004, 2.22, 6.927], [7.102, 0.377, 7.602], [1.444, 7.642, 9.193], [4.017, 6.858, 0.146], [4.143, 0.991, 10.307], [1.623, 2.283, 4.287], [4.179, 6.07, 7.266], [8.544, 7.978, 7.52], [3.298, 7.276, 4.138], [0.002, 5.684, 3.901], [6.849, 3.711, 7.47], [3.945, 9.487, 8.019], [9.683, 5.219, 9.363], [4.243, 4.226, 4.573], [0.741, 2.156, 10.151], [9.946, 9.941, 10.024], [1.09, 7.995, 1.706]], "O": [[1.831, 6.291, 2.962], [8.358, 9.9, 8.729], [0.778, 8.945, 10.576], [8.646, 1.102, 5.793], [0.038, 0.931, 8.55], [5.115, 9.06, 4.143], [7.634, 4.854, 8.987], [6.015, 3.858, 3.43], [0.391, 9.927, 2.161], [8.115, 2.127, 8.342], [10.047, 0.962, 0.223], [2.923, 0.722, 8.434], [5.567, 10.566, 9.157], [8.618, 6.006, 0.524], [0.479, 3.87, 5.111], [10.148, 7.092, 8.661], [7.443, 7.004, 5.998], [10.552, 4.008, 7.856], [7.054, 7.581, 8.951], [4.132, 0.003, 6.415], [0.915, 1.213, 6.021], [4.584, 5.521, 9.287], [7.715, 0.698, 0.879], [7.871, 3.989, 5.686], [7.114, 9.628, 6.165], [5.055, 1.879, 1.179], [2.966, 0.441, 3.227], [4.644, 7.982, 6.78], [1.576, 9.146, 7.471], [2.796, 3.642, 3.112], [4.99, 4.212, 6.679], [10.193, 7.354, 2.693], [7.165, 3.75, 0.746], [8.617, 8.984, 0.649], [0.278, 6.556, 5.847], [6.041, 7.253, 0.507], [3.83, 7.783, 2.102], [1.88, 6.47, 0.317], [2.868, 5.537, 5.543], [5.631, 9.807, 1.277], [2.16, 6.105, 8.079], [3.653, 2.205, 5.156], [8.816, 5.177, 3.369], [9.825, 3.517, 10.586], [6.071, 0.953, 3.715], [5.165, 6.349, 4.61], [4.208, 4.86, 1.141], [4.712, 2.653, 9.102], [2.237, 0.913, 0.299], [2.572, 3.488, 7.626], [9.864, 9.093, 6.16], [6.023, 1.851, 6.62], [2.01, 8.767, 4.637], [0.197, 4.404, 1.991], [8.706, 2.378, 2.747], [7.17, 7.445, 2.966], [0.464, 1.605, 2.708], [2.082, 3.706, 10.5], [3.454, 8.367, 9.619], [8.519, 10.225, 3.422]]}}, "run_times": ["melt and quench on the learned potential PET-MAD-S 1.6 (with VASP's single points, to correct its pressure), 6 runs (98 to 103 atoms): 1,770 to 4,856 s each on 16 vCPUs (AMD EPYC, Intel Xeon).", "r²SCAN+rVV10 relaxation in VASP, 6 runs (98 to 103 atoms): 2,621 to 7,723 s each on 16 vCPUs (AMD EPYC, Intel Xeon).", "r²SCAN response to a field in VASP, 4 runs (98 to 103 atoms): 1,390 to 3,184 s each on 16 vCPUs (AMD EPYC, Intel Xeon).", "r²SCAN+rVV10 force constants in VASP, 4 runs (98 to 103 atoms): 1,208 to 7,137 s each on 16 vCPUs (AMD EPYC, Intel Xeon).", "r²SCAN+rVV10 elastic constants in VASP, 6 runs (98 to 103 atoms): 2,569 to 9,080 s each on 16 vCPUs (AMD EPYC, Intel Xeon).", "HSE06 levels in VASP, 4 runs (98 to 103 atoms): 258 to 373 s each on 16 vCPUs (AMD EPYC, Intel Xeon).", "r²SCAN optical spectrum in VASP, 4 runs (98 to 103 atoms): 1,210 to 1,742 s each on 16 vCPUs (Intel Xeon)."]}